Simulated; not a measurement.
{"material": "amorphous Al₂O₃", "defect": "Ni in place of Al", "method": "These results are calculated by density functional theory, in the hybrid HSE06 unless a key names another functional. The film is modelled by 6 periodic cells, with no surface, which were chosen from 8 for a low energy and a wide gap. First the learned potential PET-MAD-S 1.6 quenched them from the melt at about 60 K/ps, with springs to keep hot anions from pairing. r²SCAN then aged each by keeping whichever of over 100 local disturbances lowered it, and r²SCAN+rVV10 relaxed it to zero stress. Plain r²SCAN then relaxed its atoms once more. Each site is a random Al atom of a cell. The film only relaxes about the defect, and isn't melted or annealed with it, so an impurity that was there during growth may be bonded otherwise. Our plane-wave PAW DFT code relaxed each charge at fixed volume and spin, first in r²SCAN (500 eV) from distorted starts and from the neighbouring charges' structures, and then in HSE06 (450 eV) from the best of those, at the k-point (¼, ¼, ¼), with Γ too for the band edges. Spin–orbit coupling and zero-point motion are left out. Charged cells have Kumagai and Oba's correction, and vertical levels that of Gake et al., both in our own code, with the film's dielectric constants from perturbation theory in r²SCAN, at Γ in one to three of its cells.", "known_error": "In our tests, mostly on vacancies, H and main-group guests in oxides and nitrides, a site's thermodynamic level in HSE06 moved by 0.05 eV in VASP at the same structures (root mean square), by 0.2 in a cell four times as large, and by 0.2 with 60% more starts, which moved a mean of six sites by 0.1. Most hardly moved, and a few by 1 eV or more. Those starts moved HSE06's vertical levels by 0.4 eV, and formation energies in both HSE06 and r²SCAN by 0.2, apart from two sites in Si₃N₄. Where we compared them, HSE06's gaps of such cells lay from about 1.5 eV under measured ones (SiO₂ and AlN) to about 1 over (Nb₂O₅), so whether a level near an edge is in a real film's gap isn't settled.", "check_against_measurements": "In HSE06, eleven vertical levels in amorphous oxides were 0.9 eV from measured absorption, photoemission and detrapping energies (root mean square), which misses our bar of 0.6, though an absorption also has the attraction that these leave out. The error in a change was 1.2 eV, against 2.1 for predicting none. HSE06's thermodynamic levels in two silicate glasses failed against redox potentials in melts: under 80% of pairs were in order, and changes were worse than predicting none. A melt compensates each charge and these cells don't, and the errors follow the defect's charge, by about 1 eV for each unit.", "definitions": "A level is the Fermi level at which two relaxed charges are equal in energy, whatever barrier lies between them. A vertical level keeps the atoms of its first charge, and has no attraction between electron and hole. Each method's edges are its own highest filled and lowest empty levels of the same cell with nothing added. They can be tail states, and they and the film's own traps can lie on the miscoordinated atoms that a fast quench leaves. U is the level at which a charge gains an electron less that at which it loses one. It is given only at sites where every carrier is on or beside the defect, and the spin on the Ni changes in both steps with no bond between anions made or broken, so its mean needn't be the difference of the mean levels. A carrier counts as spread if under about half of it lies in a sphere of 15 atoms' volume. So small a cell can't hold a shallow, hydrogen-like state. A state with no unpaired electron is spin-restricted. Each method has its own state of each charge, which is the lowest that it found, except that one with a spread carrier has to be 0.7 eV lower to count, and one with a carrier trapped elsewhere 0.5 eV. Charges that weren't tried can be lower, as the film itself can trap further carriers. A bond is any contact within 0.45 Å of the covalent radii's sum that no third atom bridges at over 80°. Formation energies have the Fermi level at the method's own valence edge, and exchange atoms with fcc Ni and fcc Al. They leave out what the glass itself gained, where undoing the defect shows a gain. If the Ni held all the change, its formal valence would be the charge plus 3.", "charges_tried": ["+1", "0", "−1", "−2"], "sites": 6, "levels": [{"charges": "+1/0", "above_valence_edge_in_hse06_ev": {"mean": 0.53, "standard_deviation": 0.46, "sites": 6}, "below_conduction_edge_in_hse06_ev": {"mean": 4.93, "standard_deviation": 0.47, "sites": 6}, "above_valence_edge_by_site_in_hse06_ev": [0.04, 1.11, 1.1, 0.17, 0.39, 0.39], "above_valence_edge_where_all_carriers_are_on_or_beside_the_defect_in_hse06_ev": {"mean": 0.43, "standard_deviation": 0.48, "sites": 4}, "above_valence_edge_in_r2scan_ev": {"mean": 0.07, "standard_deviation": 0.38, "sites": 6}, "notes_on_hse06": ["At 2 of the 6 sites a carrier lies mainly on the film's atoms beyond the defect's first neighbours at charge +1, in a trap that the film has anyway or that the defect made.", "At 1 of the 6 sites the spin changes on the atoms beside the Ni, and hardly on the Ni itself."]}, {"charges": "0/−1", "above_valence_edge_in_hse06_ev": {"mean": 1.58, "standard_deviation": 0.31, "sites": 6}, "below_conduction_edge_in_hse06_ev": {"mean": 3.88, "standard_deviation": 0.31, "sites": 6}, "above_valence_edge_by_site_in_hse06_ev": [1.47, 2.19, 1.43, 1.38, 1.4, 1.62], "above_valence_edge_in_r2scan_ev": {"mean": 1.24, "standard_deviation": 0.31, "sites": 6}}, {"charges": "−1/−2", "above_valence_edge_in_hse06_ev": {"mean": 5.28, "standard_deviation": 0.21, "sites": 6}, "below_conduction_edge_in_hse06_ev": {"mean": 0.18, "standard_deviation": 0.15, "sites": 6}, "above_valence_edge_by_site_in_hse06_ev": [5.62, 5.25, 5.41, 5.01, 5.18, 5.23], "above_valence_edge_in_r2scan_ev": {"mean": 4.32, "standard_deviation": 0.23, "sites": 6}}], "vertical_levels": [{"from_charge": "+1", "to_charge": "0", "above_valence_edge_in_hse06_ev": {"mean": 1.88, "standard_deviation": 0.42, "sites": 4}, "below_conduction_edge_in_hse06_ev": {"mean": 3.61, "standard_deviation": 0.41, "sites": 4}, "above_valence_edge_by_site_in_hse06_ev": [1.73, 2.51, null, 1.56, 1.74, null], "notes_on_hse06": ["At 2 of the 6 sites there is no value, as a carrier lay away from the defect, the orbital nearest the gap wasn't the defect's, the changed state wasn't found on it, or a calculation failed. The mean leaves such sites out."]}, {"from_charge": "0", "to_charge": "+1", "above_valence_edge_in_hse06_ev": {"mean": -0.21, "sites": 1}, "below_conduction_edge_in_hse06_ev": {"mean": 5.76, "sites": 1}, "above_valence_edge_by_site_in_hse06_ev": [null, -0.21, null, null, null, null], "notes_on_hse06": ["At 5 of the 6 sites there is no value, as a carrier lay away from the defect, the orbital nearest the gap wasn't the defect's, the changed state wasn't found on it, or a calculation failed. The mean leaves such sites out.", "At 1 of the 6 sites it lies within the valence band."]}, {"from_charge": "0", "to_charge": "−1", "above_valence_edge_in_hse06_ev": {"mean": 3.12, "standard_deviation": 0.44, "sites": 6}, "below_conduction_edge_in_hse06_ev": {"mean": 2.34, "standard_deviation": 0.43, "sites": 6}, "above_valence_edge_by_site_in_hse06_ev": [2.77, 3.95, 3.25, 2.81, 2.95, 3.0]}, {"from_charge": "−1", "to_charge": "0", "above_valence_edge_in_hse06_ev": {"mean": 0.27, "standard_deviation": 0.28, "sites": 6}, "below_conduction_edge_in_hse06_ev": {"mean": 5.2, "standard_deviation": 0.26, "sites": 6}, "above_valence_edge_by_site_in_hse06_ev": [0.32, 0.74, 0.19, 0.0, 0.01, 0.35], "notes_on_hse06": ["At 1 of the 6 sites it lies within the valence band."]}, {"from_charge": "−1", "to_charge": "−2", "above_valence_edge_in_hse06_ev": {"mean": 6.54, "standard_deviation": 0.14, "sites": 3}, "below_conduction_edge_in_hse06_ev": {"mean": -1.08, "standard_deviation": 0.08, "sites": 3}, "above_valence_edge_by_site_in_hse06_ev": [6.7, null, null, 6.47, null, 6.45], "notes_on_hse06": ["At 3 of the 6 sites it lies within the conduction band.", "At 3 of the 6 sites there is no value, as a carrier lay away from the defect, the orbital nearest the gap wasn't the defect's, the changed state wasn't found on it, or a calculation failed. The mean leaves such sites out."]}, {"from_charge": "−2", "to_charge": "−1", "above_valence_edge_in_hse06_ev": {"mean": 3.26, "standard_deviation": 0.7, "sites": 6}, "below_conduction_edge_in_hse06_ev": {"mean": 2.2, "standard_deviation": 0.61, "sites": 6}, "above_valence_edge_by_site_in_hse06_ev": [4.49, 2.85, 3.33, 3.19, 2.38, 3.32]}], "u_by_charge_in_hse06_ev": {"0": {"mean": 1.17, "standard_deviation": 0.22, "sites": 3}, "−1": {"mean": 3.7, "standard_deviation": 0.37, "sites": 6}}, "states_in_hse06": [{"charge": "+1", "sites_by_where_its_carriers_lie": {"on or beside the defect": 4, "some trapped elsewhere in the film": 2}, "sites_where_it_is_the_lowest_of_the_charges_tried_somewhere_in_the_gap": 6, "sites_by_unpaired_electrons": {"0": 3, "4": 2, "2": 1}, "sites_by_element_with_most_spin": {"Ni": 3}, "the_guests_spin_and_bonds_are_of": "the 4 of these sites with no carrier elsewhere", "spin_on_the_added_Ni_where_the_state_has_unpaired_electrons": {"mean": 2.1, "sites": 1}, "bonds_of_the_added_Ni": {"O": {"mean_number": 5.5, "mean_length_angstrom": 1.9}}, "formation_energy_in_r2scan_ev": {"mean": 6.03, "standard_deviation": 0.56, "sites": 6}}, {"charge": "0", "sites_by_where_its_carriers_lie": {"on or beside the defect": 6}, "sites_where_it_is_the_lowest_of_the_charges_tried_somewhere_in_the_gap": 6, "sites_by_unpaired_electrons": {"1": 4, "3": 2}, "sites_by_element_with_most_spin": {"Ni": 6}, "spin_on_the_added_Ni_where_the_state_has_unpaired_electrons": {"mean": 1.34, "standard_deviation": 0.61, "sites": 6}, "bonds_of_the_added_Ni": {"O": {"mean_number": 5.0, "mean_length_angstrom": 1.92}}, "formation_energy_in_r2scan_ev": {"mean": 6.1, "standard_deviation": 0.24, "sites": 6}}, {"charge": "−1", "sites_by_where_its_carriers_lie": {"on or beside the defect": 6}, "sites_where_it_is_the_lowest_of_the_charges_tried_somewhere_in_the_gap": 6, "sites_by_unpaired_electrons": {"2": 6}, "sites_by_element_with_most_spin": {"Ni": 6}, "spin_on_the_added_Ni_where_the_state_has_unpaired_electrons": {"mean": 1.75, "standard_deviation": 0.03, "sites": 6}, "bonds_of_the_added_Ni": {"O": {"mean_number": 4.7, "mean_length_angstrom": 2.0}}, "formation_energy_in_r2scan_ev": {"mean": 7.34, "standard_deviation": 0.26, "sites": 6}}, {"charge": "−2", "sites_by_where_its_carriers_lie": {"on or beside the defect": 6}, "sites_where_it_is_the_lowest_of_the_charges_tried_somewhere_in_the_gap": 6, "sites_by_unpaired_electrons": {"1": 6}, "sites_by_element_with_most_spin": {"Ni": 6}, "spin_on_the_added_Ni_where_the_state_has_unpaired_electrons": {"mean": 0.98, "standard_deviation": 0.04, "sites": 6}, "bonds_of_the_added_Ni": {"O": {"mean_number": 3.7, "mean_length_angstrom": 2.02}, "Al": {"mean_number": 0.2, "mean_length_angstrom": 2.46}}, "formation_energy_in_r2scan_ev": {"mean": 11.66, "standard_deviation": 0.3, "sites": 6}}], "film": {"cells": 6, "atoms_in_a_cell": {"Al": 44, "O": 66}, "atoms_of_all_its_cells_by_number_of_bonds_in_r2scan": {"Al": {"4": 123, "5": 122, "6": 19}, "O": {"2": 13, "3": 342, "4": 41}}, "density_in_r2scan_rvv10_g_per_cm3": 3.18, "static_dielectric_constant_in_r2scan": 7.95, "electronic_dielectric_constant_in_r2scan": 2.79, "gap_in_hse06_ev": 5.46, "gap_in_r2scan_ev": 4.36, "cells_found_to_trap_one_hole_stably_with_nothing_added_in_hse06": "6 of 6", "level_of_that_hole_above_valence_edge_in_hse06_ev": {"mean": 0.62, "standard_deviation": 0.25, "sites": 6}, "cells_found_to_trap_one_electron_stably_with_nothing_added_in_hse06": "0 of 6"}, "run_times": ["a batch of r²SCAN relaxations in our DFT code, 106 runs (110 atoms): 11 to 716 s each on 16 vCPUs (AMD EPYC, Intel Xeon).", "a batch of r²SCAN single points in our DFT code, 6 runs (110 atoms): 9 to 12 s each on 16 vCPUs (AMD EPYC).", "a batch of HSE06 relaxations in our DFT code, 39 runs (110 atoms): 35 to 1,697 s each on 16 vCPUs (AMD EPYC).", "a batch of HSE06 single points in our DFT code, 12 runs (110 atoms): 19 to 882 s each on 16 vCPUs (AMD EPYC)."]}